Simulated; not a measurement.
{"material": "amorphous La₀.₈Tm₀.₂O₁.₅ on SiGe", "family": "amorphous insulators on silicon, germanium and other cubic channels", "design": {"channel": "SiGe", "host": "La", "guest": "Tm", "share": 0.2, "nitrogen": 0}, "what": "one cell of amorphous La₀.₈Tm₀.₂O₁.₅", "formula": "La29Tm7O54", "method": "Quenched from the melt with the learned potential PET-MAD, which also gave the vibrations, and relaxed with its cell in r²SCAN (our DFT code). The gap with vibrations is from one snapshot, so its difference from the gap at rest is noisy. A gap is at Γ. It passes over one filled level for every 20 anions, and up to as many empty ones that are spread over fewer than ten atoms. The optical permittivity is from r²SCAN in VASP.", "check_against_measurements": {"summary": "This method failed its check, against internal photoemission from one group on 12 channels and photoemission from seven groups on silicon. Between channels, a change in the insulator's conduction edge over the channel's valence edge was 0.68 eV off (root mean square), where 0.5 was allowed and predicting no change gives 0.70. A change of insulator was 0.69 eV off for electrons, against 0.64, and 0.87 for holes, against 0.92. Without silica, both were about twice as far off as predicting no change. Against internal photoemission, the conduction edges of insulators other than silica lay 0.5 eV too low on silicon, on average, and 0.5 eV too high on germanium. Barriers for holes were 0.7 eV too high on average, and Al₂O₃'s and HfO₂'s on silicon 0.9 to 2.3 eV too high. Nine of the alloy channels weren't compared, SiGe among them. The channel's gap, which the barrier for electrons subtracts, is unchecked, as are the density, the permittivity and the bonds.", "properties": {}}, "known_limit": "Where our DFT code holds a lanthanide's 4f shell in the core, it uses pslibrary's PAW files with an added f projector. That projector was set by agreement with VASP, so a repeat in VASP isn't wholly independent.", "caveats": ["The learned potential treated Tm as Lu. DFT has Tm with its 4f shell in the core, so the edges leave out any 4f levels.", "By our own rule, a cell is partly crystallised if its cations' strongest Bragg peak is over half a perfect crystal's. Glassy ones have 0.15 to 0.4 of it, and some lie between.", "The hybrid's gaps of these glasses can miss those of real films by about 2 eV either way. Silica's is 9.9 eV against a measured 8.9 (Afanas'ev and Stesmans, 2000)."], "quench_ps": 14.1, "partly_crystallised": true, "density_g_cm3": 6.76, "optical_permittivity_zz": 4.289, "gap_ev": {"r2scan": 3.684, "hse06": 4.682, "dielectric_dependent_pbe0": 5.278, "dielectric_dependent_pbe0_with_vibrations": 5.018}, "cations": {"La": {"anions_around": 6.345, "median_bond_angstrom": 2.471}, "Tm": {"anions_around": 6.0, "median_bond_angstrom": 2.247}}, "largest_force_left_ev_angstrom": 0.031, "structure_from_learned_potential": {"lattice_angstrom": [[11.402, 0.0, 0.0], [0.0, 11.402, 0.0], [0.0, 0.0, 11.402]], "sites_fractional": [["La", 0.7087, 0.5871, 0.5543], ["La", 0.1565, 0.9937, 0.1311], ["O", 0.4225, 0.5254, 0.7515], ["O", 0.3456, 0.9247, 0.2118], ["La", 0.4636, 0.3489, 0.4335], ["O", 0.1903, 0.5131, 0.0892], ["La", 0.1773, 0.9146, 0.7638], ["O", 0.7261, 0.1416, 0.1552], ["La", 0.2328, 0.5901, 0.8669], ["Tm", 0.502, 0.3481, 0.743], ["O", 0.1907, 0.3591, 0.8814], ["O", 0.2736, 0.4249, 0.3334], ["La", 0.1719, 0.6052, 0.271], ["Tm", 0.296, 0.168, 0.6005], ["O", 0.202, 0.6923, 0.4508], ["O", 0.4019, 0.6425, 0.9759], ["O", 0.6178, 0.7267, 0.6761], ["La", 0.0522, 0.3656, 0.0405], ["O", 0.1274, 0.2489, 0.5075], ["O", 0.8555, 0.2193, 0.4505], ["Tm", 0.6899, 0.981, 0.0688], ["O", 0.705, 0.689, 0.2769], ["O", 0.4666, 0.3504, 0.9398], ["O", 0.6667, 0.4719, 0.7333], ["O", 0.1798, 0.7814, 0.9409], ["O", 0.4474, 0.6115, 0.2358], ["O", 0.1653, 0.5487, 0.6667], ["O", 0.0107, 0.1276, 0.056], ["Tm", 0.7068, 0.7007, 0.0846], ["O", 0.5164, 0.8854, 0.8503], ["La", 0.4668, 0.8729, 0.649], ["La", 0.0335, 0.6749, 0.5701], ["Tm", 0.5817, 0.0729, 0.8262], ["La", 0.4562, 0.1142, 0.2185], ["O", 0.9381, 0.3035, 0.8002], ["La", 0.3892, 0.8493, 0.9986], ["O", 0.6643, 0.2435, 0.8252], ["O", 0.8582, 0.9877, 0.3811], ["O", 0.3002, 0.9836, 0.5902], ["Tm", 0.6174, 0.5169, 0.2729], ["O", 0.5754, 0.9941, 0.3336], ["La", 0.1065, 0.3561, 0.6926], ["La", 0.2378, 0.8942, 0.4222], ["O", 0.8484, 0.3829, 0.0243], ["O", 0.7793, 0.6924, 0.9071], ["O", 0.1047, 0.0669, 0.3197], ["La", 0.9891, 0.7616, 0.9907], ["La", 0.6541, 0.3041, 0.0344], ["O", 0.423, 0.1616, 0.7551], ["O", 0.5261, 0.0866, 0.016], ["O", 0.8583, 0.0826, 0.6652], ["O", 0.9067, 0.4738, 0.612], ["O", 0.9765, 0.8937, 0.8288], ["O", 0.272, 0.1914, 0.1471], ["O", 0.3099, 0.7529, 0.7234], ["La", 0.9357, 0.1054, 0.8607], ["O", 0.0707, 0.8008, 0.2032], ["O", 0.8272, 0.8478, 0.12], ["La", 0.5132, 0.7949, 0.3006], ["La", 0.3933, 0.4705, 0.1056], ["Tm", 0.1959, 0.2507, 0.3234], ["La", 0.8882, 0.7973, 0.3199], ["O", 0.0289, 0.3179, 0.2467], ["O", 0.1422, 0.1306, 0.7252], ["O", 0.8399, 0.7515, 0.5553], ["O", 0.2562, 0.0062, 0.9449], ["O", 0.7506, 0.0056, 0.898], ["O", 0.3542, 0.3503, 0.6082], ["La", 0.8461, 0.4939, 0.8558], ["O", 0.9892, 0.6085, 0.3718], ["La", 0.3124, 0.1994, 0.9275], ["O", 0.0776, 0.8811, 0.5576], ["La", 0.9059, 0.1442, 0.2414], ["O", 0.5313, 0.5431, 0.4584], ["O", 0.5788, 0.8283, 0.0957], ["O", 0.597, 0.2592, 0.5674], ["O", 0.0187, 0.5716, 0.912], ["La", 0.5576, 0.6294, 0.845], ["La", 0.69, 0.0764, 0.4737], ["La", 0.3482, 0.5984, 0.5705], ["La", 0.0053, 0.0749, 0.5259], ["O", 0.5313, 0.3411, 0.225], ["La", 0.782, 0.8623, 0.7298], ["O", 0.6351, 0.5257, 0.0773], ["O", 0.6354, 0.9927, 0.6526], ["O", 0.3538, 0.1705, 0.4065], ["O", 0.4135, 0.7909, 0.4717], ["La", 0.9348, 0.4105, 0.4082], ["O", 0.7479, 0.4544, 0.3877], ["La", 0.7788, 0.288, 0.653]]}, "structure_after_r2scan": {"lattice_angstrom": [[11.835, -0.083, 0.048], [-0.083, 11.339, 0.126], [0.048, 0.126, 11.122]], "sites_fractional": [["La", 0.6919, 0.5884, 0.5547], ["La", 0.1398, 0.9738, 0.1328], ["O", 0.4273, 0.5374, 0.7251], ["O", 0.3451, 0.9026, 0.2377], ["La", 0.5046, 0.3232, 0.4219], ["O", 0.1838, 0.5304, 0.0743], ["La", 0.1743, 0.9183, 0.7698], ["O", 0.7832, 0.1546, 0.098], ["La", 0.2384, 0.5874, 0.8391], ["Tm", 0.5032, 0.3486, 0.7344], ["O", 0.1835, 0.3718, 0.8774], ["O", 0.269, 0.4455, 0.3334], ["La", 0.1344, 0.6015, 0.2657], ["Tm", 0.3065, 0.1662, 0.6004], ["O", 0.1926, 0.6868, 0.4395], ["O", 0.3946, 0.6363, 0.9588], ["O", 0.6225, 0.7183, 0.6991], ["La", 0.0536, 0.3727, 0.0423], ["O", 0.1381, 0.2342, 0.5186], ["O", 0.8564, 0.21, 0.4546], ["Tm", 0.6807, 0.99, 0.0964], ["O", 0.706, 0.6869, 0.2795], ["O", 0.4661, 0.3721, 0.9296], ["O", 0.6696, 0.4624, 0.7312], ["O", 0.1865, 0.8055, 0.9581], ["O", 0.4663, 0.6153, 0.2123], ["O", 0.1686, 0.508, 0.6407], ["O", 0.0288, 0.1309, 0.0633], ["Tm", 0.7237, 0.7122, 0.0772], ["O", 0.4425, 0.9165, 0.8476], ["La", 0.4528, 0.8288, 0.6643], ["La", 0.0413, 0.6673, 0.5903], ["Tm", 0.5665, 0.0615, 0.8247], ["La", 0.4172, 0.1026, 0.2014], ["O", 0.9279, 0.3159, 0.8596], ["La", 0.3817, 0.8309, 0.0207], ["O", 0.6532, 0.2347, 0.8255], ["O", 0.8617, 0.9813, 0.393], ["O", 0.3145, 0.9795, 0.5977], ["Tm", 0.6199, 0.5171, 0.2539], ["O", 0.5981, 0.0065, 0.2871], ["La", 0.0859, 0.3367, 0.7007], ["La", 0.2441, 0.883, 0.435], ["O", 0.9336, 0.539, 0.0372], ["O", 0.7845, 0.7056, 0.8951], ["O", 0.1077, 0.0675, 0.3181], ["La", 0.9973, 0.7451, 0.9893], ["La", 0.6368, 0.2991, 0.0249], ["O", 0.4237, 0.1751, 0.7589], ["O", 0.5422, 0.1062, 0.0298], ["O", 0.8681, 0.0906, 0.6861], ["O", 0.9064, 0.4493, 0.6214], ["O", 0.9812, 0.9155, 0.8618], ["O", 0.279, 0.2585, 0.1443], ["O", 0.2603, 0.7458, 0.7007], ["La", 0.8967, 0.0974, 0.9056], ["O", 0.0574, 0.7885, 0.2058], ["O", 0.8281, 0.8605, 0.1277], ["La", 0.5172, 0.7883, 0.2989], ["La", 0.3683, 0.4622, 0.1167], ["Tm", 0.1995, 0.2658, 0.3293], ["La", 0.882, 0.7883, 0.3305], ["O", 0.0293, 0.3265, 0.2572], ["O", 0.1788, 0.1397, 0.7511], ["O", 0.8356, 0.7379, 0.5626], ["O", 0.2949, 0.0315, 0.0286], ["O", 0.721, 0.9839, 0.9023], ["O", 0.3852, 0.3441, 0.5829], ["La", 0.8605, 0.5188, 0.8443], ["O", 0.9719, 0.6044, 0.3852], ["La", 0.3001, 0.2065, 0.9201], ["O", 0.0762, 0.8831, 0.5745], ["La", 0.92, 0.1401, 0.2454], ["O", 0.5301, 0.532, 0.4432], ["O", 0.5837, 0.8224, 0.0821], ["O", 0.614, 0.2309, 0.5627], ["O", 0.0218, 0.635, 0.8064], ["La", 0.5596, 0.5947, 0.8643], ["La", 0.6892, 0.0586, 0.4722], ["La", 0.3364, 0.5564, 0.5251], ["La", 0.0013, 0.0675, 0.5314], ["O", 0.5315, 0.3432, 0.2068], ["La", 0.7806, 0.8543, 0.7384], ["O", 0.6645, 0.5225, 0.0577], ["O", 0.6228, 0.9715, 0.652], ["O", 0.3553, 0.173, 0.3945], ["O", 0.4153, 0.7754, 0.4702], ["La", 0.9094, 0.4098, 0.4082], ["O", 0.7254, 0.4328, 0.3865], ["La", 0.7785, 0.2777, 0.6663]]}, "run_times": ["r²SCAN and HSE06 on the channel's crystal in our DFT code (8 atoms): 40 s on 16 vCPUs (AMD EPYC).", "melt, quench and vibrations of the glass with PET-MAD, 6 runs (90 atoms): 1,223 to 1,494 s each on 4 vCPUs (AMD EPYC).", "r²SCAN relaxation of the glass in our DFT code, 6 runs (90 atoms): 175 to 708 s each on 16 vCPUs (AMD EPYC, Intel Xeon).", "levels of the glass in our DFT code, once with HSE06 and twice with dielectric-dependent PBE0, 6 runs (90 atoms): 217 to 317 s each on 16 vCPUs (AMD EPYC).", "melt and quench of the insulator on the channel with PET-MAD, 10 runs (204 atoms): 472 to 1,075 s each on 16 vCPUs (AMD EPYC, Intel Xeon).", "r²SCAN relaxation of the stack in our DFT code, 10 runs (204 atoms): 181 to 524 s each on 16 vCPUs (AMD EPYC, Intel Xeon)."]}